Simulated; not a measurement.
{"formula": "Mn5SnO8", "space_group": "C2", "property": "magnetic ground state among collinear orders", "method": {"name": "r²SCAN+U (U = 1.7 eV on Mn)", "program": "dft", "known_error": "On oxides and halides with a U in our tests, it told rightly whether a magnet has a net moment or is an antiferromagnet in 158 of 184, missed measured ordered moments by 0.3 μB on average, and gave an order to 10 of 11 that really have none. Its competing phases and elements may have used any of our builds. Put on one zero, their energies agreed within 0.13 meV per atom in nine of ten, but about one magnetic run in fifty ended in another state."}, "notes": ["The moments are spins alone, and a site's is that within a sphere whose radius is about 0.4 of its atom's shortest bond.", "A label such as Mn1 counts that element's sites, in the structure's order.", "The values with spin–orbit coupling rest on a further run, with no atom moved and the spins started along c. All the others leave it out.", "In our tests on oxides, the gap in r²SCAN with a U missed measured ones by 0.5 eV on average, and was about as often too wide as too narrow."], "caution": "Some of these results are doubtful; see the notes after them.", "structure": {"cell": {"a": 8.49, "b": 8.601, "c": 6.148, "beta": 132.31}, "sites": [["Mn", "2a", 0, 0, 0], ["Mn", "4c", 0.006, 0.3819, 0.7483], ["Mn", "4c", 0.2412, 0.1397, 0.7362], ["Sn", "2b", 0, 0.7748, 0.5], ["O", "4c", 0.0233, 0.1358, 0.7513], ["O", "4c", 0.0235, 0.6337, 0.2652], ["O", "4c", 0.2402, 0.4064, 0.2339], ["O", "4c", 0.2398, 0.3595, 0.7238]], "relaxed_in": "r²SCAN+U (U = 1.7 eV on Mn)", "starting_structure": "a calculated one from the Materials Project"}, "values": {"magnetic_order": "antiferromagnetic", "kind_of_order_is_decided_in_this_method": true, "net_moment_μB_per_formula_unit": 0.0, "site_moments_μB": {"Mn1": [3.99, -3.99], "Mn2": [4.13, -4.13], "Mn3": [3.34, -3.34], "O1": [0.09, -0.09], "O4": [0.04, -0.04]}, "with_spin_orbit": {"sizes_of_spin_moments_μB": {"Mn": {"from": 3.34, "to": 4.12}}}, "without_it_on_the_same_k_points": {"sizes_of_spin_moments_μB": {"Mn": {"from": 3.34, "to": 4.13}}}, "list_of_orders": [{"order": "the ground state's order (spins opposed in all of the Mn2–Mn3 pairs at 2.97 Å, all of the Mn2–Mn2 pairs at 3.02 Å, none of the Mn2–Mn3 pairs at 3.11 Å and none of the Mn2–Mn2 pairs at 3.15 Å)", "energy_meV_per_magnetic_atom": -39}, {"order": "spins opposed in all of the Mn2–Mn3 pairs at 2.97 Å, all of the Mn2–Mn2 pairs at 3.02 Å, all of the Mn2–Mn3 pairs at 3.11 Å and none of the Mn2–Mn2 pairs at 3.15 Å", "energy_meV_per_magnetic_atom": -39}, {"order": "spins opposed in all of the Mn2–Mn3 pairs at 2.97 Å, none of the Mn2–Mn2 pairs at 3.02 Å, all of the Mn2–Mn3 pairs at 3.11 Å and none of the Mn2–Mn2 pairs at 3.15 Å", "energy_meV_per_magnetic_atom": -35}, {"order": "parallel spins", "energy_meV_per_magnetic_atom": 0}]}, "ground_state": {"method": "r²SCAN+U", "program": "dft", "energy_above_hull_meV_per_atom": 81}, "notes_on_the_results": {"notes": ["By their coarse meshes of k-points, the list's energies can be several meV off.", "Another structure of this formula, one built by analogy in space group R-3m, lies 45 meV per atom below the crystal.", "Spins are opposed in all of the Mn2–Mn3 pairs at 2.92 Å and in all of the Mn2–Mn2 pairs at 2.99 Å.", "This is the lowest state found from 23 collinear starts. The list's distances and energies, per Mn, are from rougher runs with fewer k-points, on the structure relaxed from parallel spins. With the two compared states relaxed and with the full k-points, this state lies 44 meV per Mn below parallel spins. The list leaves out further states, from −34 up. In the list, the state at 0 is a metal.", "The electrons with a U may settle in several states, and this is the lowest that a search found in this cell."]}}